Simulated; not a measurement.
{"formula": "Hf2FeAl3", "space_group": "R-3m", "property": "magnetocrystalline anisotropy and orbital moments", "method": {"name": "r²SCAN with spin–orbit coupling, in the projected form, by second variation, summed by tetrahedra", "program": "dft", "known_error": "On 20 ferromagnetic metals in our tests, given their measured structures and orders, it had the measured easy direction for 16 and the anisotropy constant within a factor of two for 10, but another order can reverse its sign. r²SCAN has no unique form for spins that can tilt. On 60 random magnets with small cells, in the DFT code but with smearing, older PAW data and coarser k-meshes, the spin–orbit part in its multicollinear form, which we trust less, differed from the projected form's by a median of 21%, and had the other sign for 6. In the projected form, second variation came within 10% of self-consistent runs for 56 of the 58 of those that had both."}, "notes": ["With so heavy an element, second variation can be a third off a self-consistent result.", "The anisotropy is for 0 K, and includes the dipolar energy. We haven't tested the orbital moments against measurements.", "The remaining notes are on the crystal's structure and ground state.", "r²SCAN puts the magnetic metals Cr, Fe and Co too low in energy beside many of their compounds, so one that has been made can seem unstable, most of all where that element is among its competing phases.", "r²SCAN can give a metal moments that are too large, or that the real one lacks, and can choose the wrong order."], "values": {"anisotropy_constant_MJ_per_m3": -3.31, "anisotropy_energy_meV_per_magnetic_atom": -2.0, "easy_plane_at_right_angles_to": "c", "direction_is_clear_of_the_k_point_error": true, "field_that_turns_it_out_of_the_plane_T": 38, "spin_magnetisation_T": 0.22, "orbital_moments_μB": {"spins along c": {"Hf": -0.029, "Fe": 0.105}, "spins along a": {"Hf": -0.034, "Fe": 0.086}}}, "structure": {"cell": {"a": 5.215, "c": 12.574}, "sites": [["Hf", "6c", 0, 0, 0.373], ["Fe", "3a", 0, 0, 0], ["Al", "9d", 0.5, 0, 0.5]], "relaxed_in": "r²SCAN", "starting_structure": "a calculated one, made by putting other elements into a structure from the Materials Project or the Crystallography Open Database and relaxing it with the learned potential PET-OMat"}, "ground_state": {"method": "r²SCAN", "program": "dft", "energy_above_hull_meV_per_atom": 7, "magnetic_order": "ferromagnetic"}, "notes_on_the_results": {"notes": ["Spin–orbit coupling is added to the collinear state by second variation. In r²SCAN the spin moments within atomic spheres are Hf −0.17, Fe 2.47 μB.", "The spins lie in the plane at right angles to c. Along c they cost 2.04 meV per magnetic atom more, so K = −3.31 MJ/m³, to within about 0.12 from the k-points and how they are summed.", "In meV per magnetic atom, the energy along a less that along c is made of −1.98 from spin–orbit coupling in second variation with smearing, −0.06 from removing the smearing and +0.01 from the dipolar fields between the atoms (without a sample's shape). Half the change in each element's spin–orbit energy is Hf −1.57, Fe −0.30, Al −0.02. That splits what two elements cause together equally between them, and would add up to the first part if second order were exact.", "Orbital moments are means over a site's atoms, projected on orthogonalised (Löwdin) atomic orbitals, in second variation, and positive where parallel to the atom's spin.", "As a magnet it has no easy axis, and so no magnetic hardness.", "The dipolar part is summed over the spin density of the run without spin–orbit coupling. It leaves out each atom's field on itself, taking an atom to be all the points that lie nearest to it.", "In its projected form, r²SCAN sees the spin density only along the direction that is being tested, so a tilt of the spins away from that direction has no exchange field.", "The finest k-mesh has 2,744 points. The directions' energies are summed on it by tetrahedra, which have no smearing but converge more slowly with the k-mesh. The density, the spin and orbital moments and the elements' shares have a Gaussian smearing of 0.1 eV. The PAW data and the cutoff, of 561 eV, are the defaults of the DFT code.", "The remaining notes are on the crystal's structure and ground state.", "The crystal lies 7 meV per atom above another structure of this formula, one from Alexandria in space group P6_3/mmc."]}, "run_times": {"this_property": ["r²SCAN single point (6 atoms, 7×7×7 k-mesh, spin-polarised): 14 s on 4 vCPUs (Intel Xeon).", "NumPy and SciPy, dipolar sum over the spin density: 3 s on 4 vCPUs (Intel Xeon).", "r²SCAN single point with force-theorem magnetic anisotropy, continued from the converged state (6 atoms, 7×7×7 k-mesh, 14×14×14 k-mesh for the non-self-consistent bands, spin-polarised): 92 s on 4 vCPUs (Intel Xeon).", "Together these used 7.3 vCPU-minutes."]}}